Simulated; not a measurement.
{"formula": "Hf3ZrAs2P2", "space_group": "P3m1", "property": "relaxed structure and formation energy", "method": {"name": "r²SCAN", "program": "dft", "known_error": "On compounds other than oxides and halides in our tests, it missed measured formation enthalpies by 0.06 eV per atom and volumes by 1.6% on average. Its competing phases and elements may have used any of our builds. Put on one zero, their energies agreed within 0.13 meV per atom in nine of ten, but about one magnetic run in fifty ended in another state."}, "notes": ["A learned potential took the relaxation's first steps, and DFT finished it. No distortion of lower symmetry was looked for, except any that an order of spins or orbitals brings, so the crystal may be unstable against one.", "The values with spin–orbit coupling rest on a further run, with no atom moved. All the others leave it out.", "The hull is built from a list of measured and predicted phases of these elements, in the same method. Most of those were relaxed by a learned potential and then loosely by DFT, which in a few left the potential's cell as it was.", "In our tests the cohesive energies of 22 transition metals missed by 0.4 eV per atom on average, and a compound carries its elements' errors in proportion.", "The states at the Fermi level are averaged over about 0.1 eV.", "A label such as Hf1 counts that element's sites, in the structure's order.", "Our list of phases has no other structure of this formula, so none was compared."], "values": {"formation_energy_eV_per_atom": -1.39, "energy_above_hull_meV_per_atom": 0, "cohesive_energy_eV_per_atom": 6.05, "band_gap_eV": 0.0, "states_at_fermi_level_per_eV_per_atom": 0.24, "unenhanced_sommerfeld_coefficient_mJ_per_K2_per_mol_of_atoms": 0.57, "density_g_per_cm3": 9.21, "volume_Å3_per_atom": 18.9, "magnetic_order": "none", "formation_energy_with_spin_orbit_eV_per_atom": -1.39, "band_gap_with_spin_orbit_eV": 0.0, "states_at_fermi_level_with_spin_orbit_per_eV_per_atom": 0.24, "dimensions_of_bonding": 3, "is_polar": true, "nearest_neighbours_Å": {"Hf–P": 2.56, "Zr–P": 2.59, "Hf–As": 2.75}, "neighbours": {"Hf1": "3 P at 2.56 Å, 3 As at 2.76 Å, 7 Hf (1 at 3.46 and 6 at 3.73 Å) and 3 Zr at 3.55 Å [HfP₃As₃ octahedron, angles 85 to 94°]", "Hf2": "3 P at 2.57 Å, 3 As at 2.76 Å and 10 Hf (1 at 3.46, 3 at 3.53 and 6 at 3.73 Å) [HfP₃As₃ octahedron, angles 85 to 93°]", "Hf3": "3 P at 2.57 Å, 3 As at 2.75 Å, 1 Zr at 3.49 Å and 9 Hf (3 at 3.53 and 6 at 3.73 Å) [HfP₃As₃ octahedron, angles 85 to 93°]", "Zr": "3 P at 2.59 Å, 3 As at 2.79 Å, 4 Hf (1 at 3.49 and 3 at 3.55 Å) and 6 Zr at 3.73 Å [ZrP₃As₃ octahedron, angles 84 to 92°]", "As1": "3 Hf at 2.75 Å and 3 Zr at 2.79 Å", "As2": "6 Hf at 2.76 Å", "P1": "6 Hf at 2.57 Å", "P2": "3 Hf at 2.56 Å and 3 Zr at 2.59 Å"}, "lowest_mixture_of_other_formulas": [{"formula": "Hf2AsP", "space_group": "P6_3/mmc", "share_of_atoms": 0.5, "formation_energy_eV_per_atom": -1.352, "structure_is_by_analogy": true}, {"formula": "HfZrAsP", "space_group": "P6_3mc", "share_of_atoms": 0.5, "formation_energy_eV_per_atom": -1.429, "structure_is_from": "OQMD"}], "energy_above_that_mixture_meV_per_atom": 0}, "structure": {"cell": {"a": 3.727, "c": 12.573}, "sites": [["Hf", "1a", 0, 0, 0], ["Hf", "1a", 0, 0, 0.2748], ["Hf", "1b", "1/3", "2/3", 0.4977], ["Zr", "1b", "1/3", "2/3", 0.7755], ["As", "1a", 0, 0, 0.6342], ["As", "1b", "1/3", "2/3", 0.1377], ["P", "1c", "2/3", "1/3", 0.3862], ["P", "1c", "2/3", "1/3", 0.89]], "relaxed_in": "r²SCAN", "before_relaxation": {"source": "a calculated one from the Open Quantum Materials Database", "space_group": "P3m1", "cell": {"a": 3.728, "c": 12.65}, "sites": [["Hf", "1a", 0, 0, 0], ["Hf", "1a", 0, 0, 0.2757], ["Hf", "1b", "1/3", "2/3", 0.498], ["Zr", "1b", "1/3", "2/3", 0.7763], ["As", "1a", 0, 0, 0.6349], ["As", "1b", "1/3", "2/3", 0.1381], ["P", "1c", "2/3", "1/3", 0.3869], ["P", "1c", "2/3", "1/3", 0.8904]]}}, "notes_on_the_results": {"notes": ["Through its 3 As and 3 P, Hf1 shares a face with 1 Hf, edges with 6 Hf and 3 Zr, and corners with 6 Hf (Hf–As–Hf 134°) and 3 Zr. Through its 3 As and 3 P, Hf2 shares a face with 1 Hf, edges with 9 Hf, and corners with 9 Hf (Hf–As/P–Hf 134 to 180°). Through its 3 As and 3 P, Hf3 shares a face with 1 Zr, edges with 9 Hf, and corners with 3 Hf (Hf–P–Hf 180°) and 6 Zr. Through its 3 As and 3 P, Zr shares a face with 1 Hf, edges with 3 Hf and 6 Zr, and corners with 9 Hf.", "The formation energy is relative to hcp Hf, ω-Zr (lower in r²SCAN than its usual form), black As (not its usual form) and black P (measured enthalpies usually start from red P or else from white P, which lies higher).", "No lower state came from starting with parallel spins.", "Its electrons could fill whole bands, but these overlap the next by at least 0.98 eV."]}, "run_times": {"relaxation_and_ground_state": ["The learned potential PET-MAD, first guess at the structure, which DFT may not use (8 atoms): 17 s on 4 vCPUs (AMD EPYC).", "r²SCAN single point, 5 runs (8 atoms): from 11 s (225 k-points, light settings) to 26 s (676 k-points) on 4 vCPUs (AMD EPYC), summing to 82 s.", "r²SCAN relaxation (8 atoms, 300 k-points, 5 steps): 12 s on 16 vCPUs (AMD EPYC).", "r²SCAN single point with band energies (8 atoms, 432 k-points, bands at 184 k-points): 14 s on 16 vCPUs (AMD EPYC).", "r²SCAN single point with density of states (8 atoms, 144 k-points, 1,152-point k-mesh for the density of states): 22 s on 4 vCPUs (AMD EPYC).", "r²SCAN+SOC single point with density of states (8 atoms, 144 k-points, 1,152-point k-mesh for the density of states): 25 s on 16 vCPUs (AMD EPYC).", "Together these used 22 vCPU-minutes."]}}